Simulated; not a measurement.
{"formula": "WO3", "space_group": "P6/mmm", "property": "orbital make-up of the electronic states", "method": {"name": "r²SCAN, with Löwdin's projections of the states", "program": "our DFT code", "known_error": "In our tests on 61 crystals, our DFT code and VASP agreed within 0.05 eV on a centre and 1 point on a share nine times in ten, but another choice of orbitals often changes a share by 10 to 60% of itself, and typically moves a centre by 0.1 eV, or by 0.3 for an early metal's d and 0.7 for a metal's p."}, "notes": ["Our DFT code projects the states on free atoms' orbitals, made orthogonal by Löwdin's method, and our own script averages over energy, so counts and shares are approximate.", "A shell's centre is the mean energy of the middle 80% of its filled states, over all its element's atoms, and its marks are the means around their 10% and 90% points. Its count includes its share of the bonds, so a formally empty shell has one too.", "What a shell has below the lowest energy that is counted, as in the 2s bands of N, O and F, is left out, so its count can be short.", "Energies are from the valence-band top, and states are counted down to −12 eV. A shell may have gaps between its marks, so its centre is a mean and needn't be a level. Weight in a distant band can pull a mark far out, and the centre too.", "The shares of the highest filled and the lowest empty state are means over any states that are degenerate with them. Those within 0.3 eV can differ, since a flatter band nearby can outweigh that state.", "Most metals' empty p shells aren't projected on, so their neighbours' counts and shares take in part of that weight.", "These states are calculated without spin–orbit coupling, which would split W 5d."], "caution": "The crystal's structure or ground state is in some doubt; see the notes after the results.", "structure": {"cell": {"a": 7.381, "c": 3.797}, "sites": [["W", "3f", 0.5, 0, 0], ["O", "3g", 0.5, 0, 0.5], ["O", "6l", 0.2142, 0.4284, 0]], "relaxed_in": "r²SCAN", "starting_structure": "a calculated one from the Materials Project"}, "values": {"filled_shells": {"W 5d": {"electrons_per_atom": 3.0, "centre_eV": -4.59, "lower_mark_eV": -6.8, "upper_mark_eV": -2.5}, "O 2p": {"electrons_per_atom": 4.8, "centre_eV": -2.85, "lower_mark_eV": -5.9, "upper_mark_eV": -0.7}}, "shares_within_0.3_eV_of_the_valence_band_top_percent": {"O 2p": 99}, "shares_within_0.3_eV_of_the_conduction_band_bottom_percent": {"W 5d": 94, "O 2p": 5}, "shares_of_the_highest_filled_state_percent": {"O 2p": 100}, "shares_of_the_lowest_empty_state_percent": {"W 5d": 100}}, "ground_state": {"method": "r²SCAN", "program": "our DFT code", "energy_above_hull_meV_per_atom": 48, "magnetic_order": "none"}, "notes_on_the_results": {"notes": ["The remaining notes are on the crystal's structure and ground state.", "The crystal lies 48 meV per atom above another structure of this formula, a measured one (COD 2106293) in space group P-1.", "At its size, the gap in r²SCAN is typically 20 to 40% too narrow, by our tests, and can be under half the real one."]}, "run_times": {"this_property": ["Our DFT code, r²SCAN single point with density of states (12 atoms, 200 k-points, 1,215-point k-mesh for the density of states): 13 s on 16 vCPUs (Intel Xeon)."]}}